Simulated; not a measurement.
{"formula": "ScSb3Te6", "space_group": "R-3m", "property": "Mössbauer parameters", "of": {"nucleus": "121Sb"}, "method": {"name": "r²SCAN+rVV10", "program": "dft", "known_error": "In our tests its isomer shifts missed 16 measured ones by 0.5 mm/s on average, and its quadrupole couplings missed 83 measured ones of various elements, three of them Sb's, by 10% in the median."}, "notes": ["The parameters are for atoms at rest. Velocities are for the γ ray of 37.13 keV. The coupling is eQVzz, for the ground level's tabulated quadrupole moment Q of −543 mb (Stone, IAEA, INDC(NDS)-0833, 2021).", "The isomer shift is against InSb, from the density at the nucleus by a straight line that is fitted to the measured shifts of 16 sites. In our tests that line put InSb itself at +0.47 mm/s, and not at zero. How well it ranks similar crystals hasn't been tested.", "Spin–orbit coupling is left out, which can move the gradients at and beside Sb and Te. In our tests it moved some heavy elements' by next to nothing, and Bi's in Bi₂Se₃ by over half.", "Where the asymmetry is near 1, the signs and Vzz's axis say little.", "The remaining notes are on the crystal's structure and ground state.", "Without spin–orbit coupling, a narrow gap in r²SCAN+rVV10 of a compound of Sb, Te, Hg or Tl can be too wide as well as too narrow."], "structure": {"cell": {"a": 8.486, "c": 31.159}, "sites": [["Sc", "6c", 0, 0, 0.3897], ["Sb", "18h", 0.166, 0.834, 0.9348], ["Te", "3a", 0, 0, 0], ["Te", "6c", 0, 0, 0.2133], ["Te", "9e", 0.5, 0, 0], ["Te", "18h", 0.1575, 0.8425, 0.5524]], "relaxed_in": "r²SCAN+rVV10", "starting_structure": "an ordered model of a disordered alloy, made by putting other elements into a structure from the Materials Project or the Crystallography Open Database and relaxing it with the learned potential PET-OMat"}, "values": {"sites": {"Sb": {"isomer_shift_mm_per_s": -6.05, "quadrupole_coupling_mm_per_s": 1.17, "Vzz_1e21_V_per_m2": -2.68, "asymmetry": 0.86, "Vzz_axis": "at 50° to its shortest bond (to Te)"}}}, "ground_state": {"method": "r²SCAN+rVV10", "program": "dft", "energy_above_hull_meV_per_atom": 8, "magnetic_order": "none"}, "notes_on_the_results": {"notes": ["By Löwdin's projections, Sb's valence shell holds 1.92 s and 2.74 p electrons, of which the p orbital along the axis of Vzz holds 0.93 electrons, and the two across it 0.91 each on average. These counts move charge from anions to cations, so they compare only between sites with like neighbours, and to about 0.03 electron. In our tests an imbalance of under 0.2 electron followed the gradient poorly. In a few test crystals an s electron was worth about −19 mm/s of shift, and a p electron +1."]}, "run_times": {"this_property": ["r²SCAN+rVV10 single point with electric field gradients (20 atoms, 108 k-points): 15 s on 16 vCPUs (AMD EPYC).", "r²SCAN+rVV10 single point (20 atoms, 108 k-points): 24 s on 16 vCPUs (AMD EPYC).", "Together these used 10 vCPU-minutes."]}}